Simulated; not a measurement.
{"formula": "NiAl", "space_group": "Pm-3m", "property": "relaxed structure and ground state", "method": {"name": "rVV10", "program": "VASP 6.6.1", "in_general": "The crystal is relaxed with density functional theory in VASP, a plane-wave PAW code, using rVV10, a nonlocal van der Waals functional, with spin. DFT starts from a learned potential's guess (PET-MAD or PET-OMat) where that lies near the starting structure, and from the starting structure too where the guess goes far. A few collinear magnetic orders are tried wherever a moment survives, and the relaxation keeps the starting symmetry unless such an order lowers it. All this is at 0 K, for perfectly ordered crystals, without zero-point energy, spin–orbit coupling or a Hubbard U. VASP gives the energies, forces and stresses, and our own optimiser moves the atoms and the cell, with the stress corrected for the finite cutoff."}, "structure": {"cell": {"a": 2.9}, "sites": [["Ni", "1a", 0, 0, 0], ["Al", "1b", 0.5, 0.5, 0.5]], "relaxed_in": "rVV10", "starting_structure": "a measured one from the Crystallography Open Database", "before_relaxation": {"space_group": "Pm-3m", "cell": {"a": 2.881}, "sites": [["Ni", "1a", 0, 0, 0], ["Al", "1b", 0.5, 0.5, 0.5]]}}, "values": {"volume_Å3_per_atom": 12.2, "density_g_per_cm3": 5.83, "formation_energy_eV_per_atom": -0.645, "band_gap_eV": 0.0, "magnetic_order": "none"}, "measured": ["Measured at an unlisted temperature: a = 2.881 Å (Wyckoff, Crystal Structures, volume 1, 1963; COD 9008802). The relaxed volume is 2.0% larger."], "notes_on_the_results": {"notes": ["Relaxed NiAl: space group Pm-3m, 2 atoms in the primitive cell, 12.20 Å³ per atom, 5.83 g/cm³", "Neighbours: Ni has 8 Al at 2.51 Å and 6 Ni at 2.90 Å. Al has 8 Ni at 2.51 Å and 6 Al at 2.90 Å.", "Formation energy: −0.645 eV per atom, from ferromagnetic fcc Ni (space group Fm-3m) and fcc Al (space group Fm-3m).", "Magnetism: no moments. No lower state came from starting with parallel spins.", "Band gap (rVV10): none, so it is a metal. The density of states at the Fermi level, averaged over about 0.1 eV, is 0.42 per eV per atom."]}, "run_times": {"this_calculation": ["VASP, rVV10 single point, 4 runs (2 atoms, light settings): from 10 s (1,458 k-points) to 14 s (1,458 k-points, spin-polarised) on 16 vCPUs, summing to 50 s.", "The learned potential PET-OMat, finite-difference Hessian to precondition DFT's relaxation, 2 runs (2 atoms): 8 to 9 s each on 4 vCPUs (Intel Xeon).", "VASP, rVV10 relaxation, 2 runs (2 atoms, 3 steps): 34 s (2,048 k-points) and 48 s (4,394 k-points) on 16 vCPUs (AMD EPYC).", "VASP, rVV10 single point with band energies (2 atoms, 2,048 k-points, bands at 176 k-points): 20 s on 16 vCPUs (AMD EPYC).", "Together these used 42 vCPU-minutes."]}}